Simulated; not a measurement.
{"formula": "Li2CrHfS4", "space_group": "P2/m", "property": "orbital make-up of the electronic states", "method": {"name": "r²SCAN, with Löwdin's projections of the states", "program": "our DFT code", "known_error": "In our tests on 61 crystals, our DFT code and VASP agreed within 0.05 eV on a centre and 1 point on a share nine times in ten, but another choice of orbitals often changes a share by 10 to 60% of itself, and typically moves a centre by 0.1 eV, or by 0.3 for an early metal's d and 0.7 for a metal's p."}, "notes": ["Our DFT code projects the states on free atoms' orbitals, made orthogonal by Löwdin's method, and our own script averages over energy, so counts and shares are approximate.", "A shell's centre is the mean energy of the middle 80% of its filled states, over all its element's atoms, and its marks are the means around their 10% and 90% points. Its count includes its share of the bonds, so a formally empty shell has one too.", "Energies are from the Fermi level, and states are counted down to −17 eV. A shell may have gaps between its marks, so its centre is a mean and needn't be a level. Weight in a distant band can pull a mark far out, and the centre too.", "Densities of states are of both spins, and are converged to about 5%, except beside narrow peaks and in dips. Those at the Fermi level are averaged over about 0.1 eV, so beside a steep edge they take in its tail.", "The rest of the states lies in shells that aren't named, such as most elements' outer s, or in no orbital, as between the atoms. Most metals' empty p shells aren't projected on, so their neighbours' counts and shares take in part of that weight.", "These states are calculated without spin–orbit coupling, which would split Hf 5d.", "The remaining notes are on the crystal's structure and ground state.", "Without a U, r²SCAN can turn an insulating sulfide or selenide with moments into a metal, as r²SCAN did GaV₄S₈ in our tests, though most such metals had no gap in HSE06 either.", "r²SCAN can give a metal moments that are too large, or that the real one lacks, and can choose the wrong order.", "r²SCAN puts the magnetic metals Cr, Fe and Co too low in energy beside many of their compounds, so this crystal's energy above the hull may be too high."], "structure": {"cell": {"a": 6.368, "b": 3.587, "c": 6.487, "beta": 110.51}, "sites": [["Li", "1a", 0, 0, 0], ["Li", "1e", 0.5, 0.5, 0], ["Cr", "1f", 0, 0.5, 0.5], ["Hf", "1g", 0.5, 0, 0.5], ["S", "2m", 0.2388, 0, 0.7248], ["S", "2n", 0.2628, 0.5, 0.2482]], "relaxed_in": "r²SCAN", "starting_structure": "a calculated one from the Alexandria database"}, "values": {"filled_shells": {"Cr 3d": {"electrons_per_atom": 4.7, "centre_eV": -2.31, "lower_mark_eV": -5.1, "upper_mark_eV": -0.6}, "Hf 5d": {"electrons_per_atom": 2.6, "centre_eV": null, "lower_mark_eV": null, "upper_mark_eV": -2.8}, "S 3p": {"electrons_per_atom": 4.9, "centre_eV": -4.17, "lower_mark_eV": -5.9, "upper_mark_eV": -2.5}}, "states_at_the_fermi_level_per_eV_per_atom": 0.29, "mean_states_per_eV_per_atom_in_ranges_from_the_fermi_level": {"−1.5 to 0 eV": 0.19, "−0.3 to 0 eV": 0.39, "0 to 0.3 eV": 0.13, "0 to 1.5 eV": 0.32}, "shares_at_the_fermi_level_percent": {"Cr 3d": 50, "S 3p": 24, "Hf 5d": 18, "the rest": 8}, "states_at_the_fermi_level_per_eV_per_atom_of_its_element": {"Cr 3d": 1.15, "Hf 5d": 0.41, "S 3p": 0.14}}, "ground_state": {"method": "r²SCAN", "program": "our DFT code", "energy_above_hull_meV_per_atom": 33, "magnetic_order": "antiferromagnetic"}, "notes_on_the_results": {"notes": ["Part of Hf 5d lies far down, among the s bands, which pull its lower mark down to −13.2 eV, and can pull its centre too, which comes out at −5.57 eV, so neither is given as a value.", "Within 1.5 eV of the Fermi level the density of states, per eV and atom and averaged over about 0.1 eV, is highest (0.65) at −1.35 eV. It stays above half of that from −1.78 to −1.23 eV, which reaches beyond those 1.5 eV. Unaveraged, it is under 0.002, as in a gap or a very light band, from about −1.22 to −0.42 eV."]}, "run_times": {"this_property": ["Our DFT code, r²SCAN single point with density of states (16 atoms, 294 k-points, 1,859-point k-mesh for the density of states, spin-polarised): 54 s on 16 vCPUs (AMD EPYC)."]}}